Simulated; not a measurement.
{"formula": "Ag3SF", "space_group": "P2_1/c", "property": "relaxed structure and formation energy", "method": {"name": "r²SCAN", "program": "dft", "known_error": "On compounds other than oxides and halides in our tests, it missed measured formation enthalpies by 0.06 eV per atom and volumes by 1.6% on average. Its competing phases and elements may have used any of our builds. Put on one zero, their energies agreed within 0.13 meV per atom in nine of ten, but about one magnetic run in fifty ended in another state."}, "notes": ["The hull is built from a list of measured and predicted phases of these elements, in the same method. Most of those were relaxed by a learned potential and then loosely by DFT, which in a few left the potential's cell as it was.", "In our tests the cohesive energies of 22 transition metals missed by 0.4 eV per atom on average, and a compound carries its elements' errors in proportion.", "A label such as Ag1 counts that element's sites, in the structure's order.", "The formation energy is relative to fcc Ag, orthorhombic S₈ and F₂ molecules.", "Our list of phases has no other structure of this formula, so none was compared.", "r²SCAN puts Cu's and Ag's filled d levels too high, so such a compound's gap is typically 0.6 to 1.1 eV too narrow, and can close."], "caution": "Some of these results are doubtful; see the notes after them.", "values": {"formation_energy_eV_per_atom": -0.551, "energy_above_hull_meV_per_atom": 7, "cohesive_energy_eV_per_atom": 3.04, "band_gap_eV": 0.41, "gap_is_direct": true, "least_direct_gap_eV": 0.41, "density_g_per_cm3": 7.19, "volume_Å3_per_atom": 17.3, "magnetic_order": "none", "dimensions_of_bonding": 3, "is_polar": false, "nearest_neighbours_Å": {"Ag–F": 2.21, "Ag–S": 2.46}, "neighbours": {"Ag1": "2 S at 2.46 and 2.47 Å, 3 F (1 at 2.63, 1 at 2.77 and 1 at 2.78 Å) and 3 Ag (1 at 2.89, 1 at 2.95 and 1 at 3.10 Å)", "Ag2": "2 F at 2.46 and 2.68 Å, 3 S (1 at 2.48, 1 at 2.52 and 1 at 3.03 Å) and 4 Ag at 2.82 to 3.10 Å", "Ag3": "1 F at 2.21 Å, 2 S at 2.62 and 2.99 Å and 4 Ag at 2.70 to 3.02 Å", "S": "7 Ag (5 at 2.46 to 2.62 and 2 at 2.99 to 3.03 Å)", "F": "6 Ag at 2.21 to 2.78 Å"}, "lowest_mixture_of_other_formulas": [{"formula": "Ag2S", "space_group": "Cmcm", "share_of_atoms": 0.4, "formation_energy_eV_per_atom": -0.125, "structure_is_from": "the Materials Project"}, {"formula": "Ag3SF2", "space_group": "Immm", "share_of_atoms": 0.4, "formation_energy_eV_per_atom": -0.845, "structure_is_from": "Alexandria"}, {"formula": "Ag2F", "space_group": "P-3m1", "share_of_atoms": 0.2, "formation_energy_eV_per_atom": -0.847, "structure_is_from": "the Materials Project"}], "energy_above_that_mixture_meV_per_atom": 7}, "structure": {"cell": {"a": 6.659, "b": 6.384, "c": 9.204, "beta": 117.82}, "sites": [["Ag", "4e", 0.0272, 0.1049, 0.2517], ["Ag", "4e", 0.3019, 0.1903, 0.0632], ["Ag", "4e", 0.3685, 0.6224, 0.0403], ["S", "4e", 0.3024, 0.1127, 0.7952], ["F", "4e", 0.151, 0.6523, 0.5854]], "relaxed_in": "r²SCAN", "before_relaxation": {"source": "a calculated one from the Alexandria database", "space_group": "P2_1/c", "cell": {"a": 7.005, "b": 6.359, "c": 9.426, "beta": 117.39}, "sites": [["Ag", "4e", 0.0252, 0.0894, 0.2513], ["Ag", "4e", 0.2797, 0.2082, 0.0614], ["Ag", "4e", 0.3728, 0.6401, 0.0263], ["S", "4e", 0.2937, 0.1299, 0.8054], ["F", "4e", 0.1606, 0.6531, 0.5836]]}}, "notes_on_the_results": {"notes": ["DFT reaches this structure both by itself and after a learned potential has taken the relaxation's first steps. No distortion of lower symmetry was looked for, except any that an order of spins or orbitals brings, so the crystal may be unstable against one.", "With a gap as narrow as this crystal's, r²SCAN can put the wrong valley lowest, as it does in Ge.", "Through its 2 S and 3 F, Ag1 shares faces with 2 Ag, edges with 5 Ag, and corners with 11 Ag (Ag–F/S–Ag 81 to 165°). Through its 3 S and 2 F, Ag2 shares faces with 2 Ag, edges with 5 Ag, and corners with 12 Ag (Ag–S/F–Ag 61 to 165°). Through its 2 S and 1 F, Ag3 shares edges with 3 Ag, and corners with 11 Ag (Ag–S/F–Ag 61 to 160°).", "The relaxed crystal is itself among the listed phases, one from Alexandria.", "No moments survive from a start with parallel spins.", "The band gap is direct, at Γ."]}, "run_times": {"relaxation_and_ground_state": ["The learned potential PET-MAD, first guess at the structure, which DFT may not use (20 atoms): 12 s on 4 vCPUs (AMD EPYC).", "r²SCAN single point, 2 runs (20 atoms, spin-polarised): 23 s (30 k-points) and 23 s (24 k-points) on 4 vCPUs (Intel Xeon).", "r²SCAN single point, 3 runs (20 atoms): from 12 s (120 k-points) to 14 s (128 k-points) on 16 vCPUs (AMD EPYC), summing to 39 s.", "r²SCAN relaxation, 2 runs (20 atoms): 14 s (60 k-points, 6 steps) and 19 s (24 k-points, 7 steps) on 16 vCPUs.", "r²SCAN single point with band energies, 2 runs (20 atoms, 72 k-points): 8 s (bands at 5 k-points) and 22 s (bands at 128 k-points) on 16 vCPUs (AMD EPYC).", "Together these used 31 vCPU-minutes."]}}